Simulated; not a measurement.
{"formula": "SrAu2S2", "space_group": "I4_1/amd", "property": "point defect", "of": {"defect": "interstitial H"}, "method": {"name": "HSE06 supercell at one k-point, with the atoms held where r²SCAN+rVV10 left them after a search in PBEsol, and corrected for its size", "program": "VASP 6.6.1, with our DFT code for the band gap and the permittivities, and pydefect 0.10.1 for the correction", "known_error": "Hydrogen's levels were 0.09 eV from measured ones on average in eight semiconductors."}, "notes": ["Charges from +1 to −1 were calculated, in a supercell of 50 atoms whose images lie 11.6 Å apart. There, at one mean-value k-point, away from Γ, VASP relaxed eleven defect structures with PBEsol, and then, with r²SCAN+rVV10, the best at each charge that the defect held. A relaxation stops, often at its first step in the second functional, once it is predicted to gain under 4 meV more in the first or 8 meV in the second, and that gain is counted. One that runs out of steps may have up to 50 meV left. The size correction (after Kumagai and Oba) uses a static permittivity of 10.6 to 13.2 by axis.", "Only its likeliest places were calculated, so a lower one may have been missed. Only the nearest neighbours are listed, so longer bonds may be left out.", "The remaining notes are on the crystal's structure and ground state.", "The gap in r²SCAN+rVV10 is typically 20 to 30% too narrow, by our tests.", "With spin–orbit coupling a gap in r²SCAN+rVV10 is usually too narrow, so it needn't be nearer the real one than the gap without."], "caution": "Some of these results are doubtful; see the notes after them.", "structure": {"origin_choice": 2, "cell": {"a": 6.139, "c": 12.59}, "sites": [["Sr", "4a", 0, 0.75, 0.125], ["Au", "8d", 0, 0, 0.5], ["S", "8e", 0, 0.25, 0.1123]], "relaxed_in": "r²SCAN+rVV10", "starting_structure": "a calculated one, made by putting other elements into a structure from the Materials Project or the Crystallography Open Database and relaxing it with the learned potential PET-OMat"}, "values": {"host_band_gap_eV": 2.43, "stable_charges": [1, -1], "transition_levels": [{"charges": "+1/-1", "above_valence_band_eV": 1.62, "below_conduction_band_eV": 0.8}]}, "ground_state": {"method": "r²SCAN+rVV10", "program": "our DFT code", "energy_above_hull_meV_per_atom": 6, "magnetic_order": "none"}, "notes_on_the_results": {"notes": ["VASP then ran HSE06 on four of the defect's structures and on the perfect cell, with the atoms held. Those are the states that were stable in r²SCAN or might become so, and the hybrid hasn't tested any other charge. The valence-band top is the perfect cell's highest level, moved by r²SCAN's step from its k-point to the true top, and the gap of 2.4 eV is HSE06's by our DFT code. These values leave out spin–orbit coupling, which narrows the ground state's gap by 0.19 eV.", "As the Fermi level rises through the gap, the defect's charge goes from +1 to −1. (+1/−1) lies 1.62 eV above the valence-band top and 0.80 eV below the conduction-band bottom. It takes more than one electron at once (negative U), and there the charge 0 lies 0.27 eV higher.", "Counting from the valence-band top, the study from r²SCAN+rVV10's energies, in the same gap, has (+1/−1) at 1.59 eV.", "At a charge of +1, it has 1 S at 1.34 Å, and one Au atom has moved 1.3 Å away from it. At a charge of −1, it has 1 Au at 1.78 Å and 2 Sr at 2.30 Å.", "HSE06 often makes so wide a gap too narrow, by a few tenths of an eV or, in the widest, by over 2 eV, so levels may lie further from one edge or both than is given, and one just inside the true gap may be missed."]}, "run_times": {"this_property": ["Our DFT code, r²SCAN single point, 2 runs (10 atoms): 11 s (36 k-points) and 11 s (144 k-points) on 4 vCPUs (AMD EPYC).", "Our DFT code, r²SCAN single point with band energies, 2 runs (10 atoms, 36 k-points): 9 s (bands at 19 k-points) and 16 s (bands at 49 k-points) on 4 vCPUs (AMD EPYC).", "Our DFT code, HSE06 single point with band energies (10 atoms, 75 k-points, bands at 2 k-points): 58 s on 16 vCPUs (AMD EPYC).", "Our DFT code, r²SCAN single point with band energies (10 atoms, 75 k-points, bands at 4 k-points): 7 s on 4 vCPUs (AMD EPYC).", "Our DFT code, r²SCAN DFPT Γ-point phonons, permittivity and Born charges with their ground state (10 atoms, 75 k-points, further k-points of its own for the field's response): 44 s on 16 vCPUs (AMD EPYC).", "pydefect, finite-size charge corrections, 18 runs: 2 to 4 s each on 4 vCPUs, summing to 40 s.", "Its runs, timed or not, include those on the perfect crystal, and the semilocal search for the defect's structures."]}}